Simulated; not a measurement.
{"series": "A molecule breaks one of a surface atom's bonds (the etchant: NF₃; the proton's relay: none; the atom's end groups: F₂; the atom's bonds to the solid: 2; the kind of bond: one to the solid)", "what_changes": "the surface and its site", "about": "These values are gathered from the members' own records, and the series may have further members that aren't given here. A pair of members is compared in the methods that have both. The methods disagree on it if two put it in opposite orders, each by more than any stated margin, and it's otherwise too close to tell if one is within that margin. Signs are counted likewise. A percentage is null where the mean size is within the margin. Agreement between methods doesn't show that they're right.", "quantities": [{"quantity": "the barrier from the lowest earlier minimum on the surface to the saddle, in eV", "methods_and_checks": ["Plane-wave PAW DFT on slabs in VASP 6.6.1, with no zero-point terms. A learned potential proposed the structures, r²SCAN+rVV10 converged them, and any other method is a single point on those. Where 17 saddles from the same search were set against experiments, mostly for small molecules on silicon and metals, r²SCAN+rVV10's energy from the gas was off by 0.38 eV on average (70% of their mean size), and too low in 16. Against seven measured activation energies of eliminations from silanes, halodisilanes and germanes in the gas, r²SCAN+rVV10 with zero-point terms was off by 0.18 eV on average (8%), and missed our mark on the changes between like reactions (0.28 eV off, or about 100% of their mean size). On those molecules ωB97M-V (7%) and CCSD(T) (5%) met our marks. The highest step of one atom's removal didn't predict the measured activation energies of eight whole etches of Si and SiO₂, and missed our mark. Three of those, all by halogens or their atoms, had a stage for which no path to a stable product was found, and the other five were off by 0.8 eV on average (about 80%). These checks, and any counts of repeated searches, are from calculations in our DFT code, another code. The quickest 26 of 28 steps that were searched afresh in both codes had the same sort of outcome, though in one a search found only a part of the path. Their r²SCAN+rVV10 barriers and other energies differed by a mean 0.018 eV (under 2%), and by at most 0.05 eV but for two reaction energies (0.13 and 0.28 eV), whose searches probably found different products. The other 2 weren't compared. RPBE has no dispersion term, so can put a state that dispersion binds, as it does a large adsorbed molecule, far too high. The methods' agreement is therefore also counted without it. A value “on a cluster” is a hybrid's on the slab, corrected to the named method on a cluster that is cut from it, and so isn't independent of that hybrid's."], "members": [{"member": "amorphous SiO₂ with 4.1 F per nm²; site 2; (*O)₂SiF₂; bond to *O (a back bond)", "note": "Its own record lists a doubt.", "r²SCAN+rVV10": 2.01, "HSE06-D3(BJ)": 2.56, "rev-vdW-DF2": 1.87, "RPBE": 1.9}, {"member": "α-quartz SiO₂(0001) with 9.7 F per nm²; site 1; (*O)₂SiF₂; bond to *O (a back bond)", "note": "Its own record lists a doubt.", "r²SCAN+rVV10": 2.11, "HSE06-D3(BJ)": 2.72, "rev-vdW-DF2": 2.06, "RPBE": 2.68}], "agreement": {"margin": 0.03, "all methods but RPBE": {"on_each_member's_sign": {"agree": 2, "disagree": 0}, "on_each_pair's_order": {"agree": 1, "disagree": 0}}, "all methods": {"on_each_member's_sign": {"agree": 2, "disagree": 0}, "on_each_pair's_order": {"agree": 1, "disagree": 0}}, "HSE06-D3(BJ) against r²SCAN+rVV10": {"on_each_member's_sign": {"agree": 2, "disagree": 0}, "on_each_pair's_order": {"agree": 1, "disagree": 0}, "mean_difference": 0.58, "mean_absolute_difference_as_percent_of_the_mean_size": 28.2, "mean_absolute_difference_in_changes_between_members_as_percent_of_their_mean_size": 60.0}, "rev-vdW-DF2 against r²SCAN+rVV10": {"on_each_member's_sign": {"agree": 2, "disagree": 0}, "on_each_pair's_order": {"agree": 1, "disagree": 0}, "mean_difference": -0.095, "mean_absolute_difference_as_percent_of_the_mean_size": 4.6, "mean_absolute_difference_in_changes_between_members_as_percent_of_their_mean_size": 90.0}, "RPBE against r²SCAN+rVV10": {"on_each_member's_sign": {"agree": 2, "disagree": 0}, "on_each_pair's_order": {"agree": 1, "disagree": 0}, "mean_difference": 0.23, "mean_absolute_difference_as_percent_of_the_mean_size": 16.5, "mean_absolute_difference_in_changes_between_members_as_percent_of_their_mean_size": 680.0}}}, {"quantity": "the largest rise on the whole way from the reactants to the products, any desorption included, in eV", "methods_and_checks": ["Plane-wave PAW DFT on slabs in VASP 6.6.1, with no zero-point terms. A learned potential proposed the structures, r²SCAN+rVV10 converged them, and any other method is a single point on those. Where 17 saddles from the same search were set against experiments, mostly for small molecules on silicon and metals, r²SCAN+rVV10's energy from the gas was off by 0.38 eV on average (70% of their mean size), and too low in 16. Against seven measured activation energies of eliminations from silanes, halodisilanes and germanes in the gas, r²SCAN+rVV10 with zero-point terms was off by 0.18 eV on average (8%), and missed our mark on the changes between like reactions (0.28 eV off, or about 100% of their mean size). On those molecules ωB97M-V (7%) and CCSD(T) (5%) met our marks. The highest step of one atom's removal didn't predict the measured activation energies of eight whole etches of Si and SiO₂, and missed our mark. Three of those, all by halogens or their atoms, had a stage for which no path to a stable product was found, and the other five were off by 0.8 eV on average (about 80%). These checks, and any counts of repeated searches, are from calculations in our DFT code, another code. The quickest 26 of 28 steps that were searched afresh in both codes had the same sort of outcome, though in one a search found only a part of the path. Their r²SCAN+rVV10 barriers and other energies differed by a mean 0.018 eV (under 2%), and by at most 0.05 eV but for two reaction energies (0.13 and 0.28 eV), whose searches probably found different products. The other 2 weren't compared. RPBE has no dispersion term, so can put a state that dispersion binds, as it does a large adsorbed molecule, far too high. The methods' agreement is therefore also counted without it. A value “on a cluster” is a hybrid's on the slab, corrected to the named method on a cluster that is cut from it, and so isn't independent of that hybrid's."], "members": [{"member": "amorphous SiO₂ with 4.1 F per nm²; site 2; (*O)₂SiF₂; bond to *O (a back bond)", "note": "Its own record lists a doubt.", "r²SCAN+rVV10": 2.01, "HSE06-D3(BJ)": 2.56, "rev-vdW-DF2": 1.87, "RPBE": 2.17}, {"member": "α-quartz SiO₂(0001) with 9.7 F per nm²; site 1; (*O)₂SiF₂; bond to *O (a back bond)", "note": "Its own record lists a doubt.", "r²SCAN+rVV10": 2.11, "HSE06-D3(BJ)": 2.72, "rev-vdW-DF2": 2.06, "RPBE": 2.79}], "agreement": {"margin": 0.03, "all methods but RPBE": {"on_each_member's_sign": {"agree": 2, "disagree": 0}, "on_each_pair's_order": {"agree": 1, "disagree": 0}}, "all methods": {"on_each_member's_sign": {"agree": 2, "disagree": 0}, "on_each_pair's_order": {"agree": 1, "disagree": 0}}, "HSE06-D3(BJ) against r²SCAN+rVV10": {"on_each_member's_sign": {"agree": 2, "disagree": 0}, "on_each_pair's_order": {"agree": 1, "disagree": 0}, "mean_difference": 0.58, "mean_absolute_difference_as_percent_of_the_mean_size": 28.2, "mean_absolute_difference_in_changes_between_members_as_percent_of_their_mean_size": 60.0}, "rev-vdW-DF2 against r²SCAN+rVV10": {"on_each_member's_sign": {"agree": 2, "disagree": 0}, "on_each_pair's_order": {"agree": 1, "disagree": 0}, "mean_difference": -0.095, "mean_absolute_difference_as_percent_of_the_mean_size": 4.6, "mean_absolute_difference_in_changes_between_members_as_percent_of_their_mean_size": 90.0}, "RPBE against r²SCAN+rVV10": {"on_each_member's_sign": {"agree": 2, "disagree": 0}, "on_each_pair's_order": {"agree": 1, "disagree": 0}, "mean_difference": 0.42, "mean_absolute_difference_as_percent_of_the_mean_size": 20.4, "mean_absolute_difference_in_changes_between_members_as_percent_of_their_mean_size": 520.0}}}, {"quantity": "the saddle's energy from the gas, in eV", "methods_and_checks": ["Plane-wave PAW DFT on slabs in VASP 6.6.1, with no zero-point terms. A learned potential proposed the structures, r²SCAN+rVV10 converged them, and any other method is a single point on those. Where 17 saddles from the same search were set against experiments, mostly for small molecules on silicon and metals, r²SCAN+rVV10's energy from the gas was off by 0.38 eV on average (70% of their mean size), and too low in 16. Against seven measured activation energies of eliminations from silanes, halodisilanes and germanes in the gas, r²SCAN+rVV10 with zero-point terms was off by 0.18 eV on average (8%), and missed our mark on the changes between like reactions (0.28 eV off, or about 100% of their mean size). On those molecules ωB97M-V (7%) and CCSD(T) (5%) met our marks. The highest step of one atom's removal didn't predict the measured activation energies of eight whole etches of Si and SiO₂, and missed our mark. Three of those, all by halogens or their atoms, had a stage for which no path to a stable product was found, and the other five were off by 0.8 eV on average (about 80%). These checks, and any counts of repeated searches, are from calculations in our DFT code, another code. The quickest 26 of 28 steps that were searched afresh in both codes had the same sort of outcome, though in one a search found only a part of the path. Their r²SCAN+rVV10 barriers and other energies differed by a mean 0.018 eV (under 2%), and by at most 0.05 eV but for two reaction energies (0.13 and 0.28 eV), whose searches probably found different products. The other 2 weren't compared. RPBE has no dispersion term, so can put a state that dispersion binds, as it does a large adsorbed molecule, far too high. The methods' agreement is therefore also counted without it. A value “on a cluster” is a hybrid's on the slab, corrected to the named method on a cluster that is cut from it, and so isn't independent of that hybrid's."], "members": [{"member": "amorphous SiO₂ with 4.1 F per nm²; site 2; (*O)₂SiF₂; bond to *O (a back bond)", "note": "Its own record lists a doubt.", "r²SCAN+rVV10": 1.69, "HSE06-D3(BJ)": 2.36, "rev-vdW-DF2": 1.62, "RPBE": 2.17}, {"member": "α-quartz SiO₂(0001) with 9.7 F per nm²; site 1; (*O)₂SiF₂; bond to *O (a back bond)", "note": "Its own record lists a doubt.", "r²SCAN+rVV10": 1.9, "HSE06-D3(BJ)": 2.6, "rev-vdW-DF2": 1.91, "RPBE": 2.79}], "agreement": {"margin": 0.03, "all methods but RPBE": {"on_each_member's_sign": {"agree": 2, "disagree": 0}, "on_each_pair's_order": {"agree": 1, "disagree": 0}}, "all methods": {"on_each_member's_sign": {"agree": 2, "disagree": 0}, "on_each_pair's_order": {"agree": 1, "disagree": 0}}, "HSE06-D3(BJ) against r²SCAN+rVV10": {"on_each_member's_sign": {"agree": 2, "disagree": 0}, "on_each_pair's_order": {"agree": 1, "disagree": 0}, "mean_difference": 0.685, "mean_absolute_difference_as_percent_of_the_mean_size": 38.2, "mean_absolute_difference_in_changes_between_members_as_percent_of_their_mean_size": 14.3}, "rev-vdW-DF2 against r²SCAN+rVV10": {"on_each_member's_sign": {"agree": 2, "disagree": 0}, "on_each_pair's_order": {"agree": 1, "disagree": 0}, "mean_difference": -0.03, "mean_absolute_difference_as_percent_of_the_mean_size": 2.2, "mean_absolute_difference_in_changes_between_members_as_percent_of_their_mean_size": 38.1}, "RPBE against r²SCAN+rVV10": {"on_each_member's_sign": {"agree": 2, "disagree": 0}, "on_each_pair's_order": {"agree": 1, "disagree": 0}, "mean_difference": 0.685, "mean_absolute_difference_as_percent_of_the_mean_size": 38.2, "mean_absolute_difference_in_changes_between_members_as_percent_of_their_mean_size": 195.2}}}, {"quantity": "the adsorption energy, in eV", "methods_and_checks": ["Plane-wave PAW DFT on slabs in VASP 6.6.1, with no zero-point terms. A learned potential proposed the structures, r²SCAN+rVV10 converged them, and any other method is a single point on those. Where 17 saddles from the same search were set against experiments, mostly for small molecules on silicon and metals, r²SCAN+rVV10's energy from the gas was off by 0.38 eV on average (70% of their mean size), and too low in 16. Against seven measured activation energies of eliminations from silanes, halodisilanes and germanes in the gas, r²SCAN+rVV10 with zero-point terms was off by 0.18 eV on average (8%), and missed our mark on the changes between like reactions (0.28 eV off, or about 100% of their mean size). On those molecules ωB97M-V (7%) and CCSD(T) (5%) met our marks. The highest step of one atom's removal didn't predict the measured activation energies of eight whole etches of Si and SiO₂, and missed our mark. Three of those, all by halogens or their atoms, had a stage for which no path to a stable product was found, and the other five were off by 0.8 eV on average (about 80%). These checks, and any counts of repeated searches, are from calculations in our DFT code, another code. The quickest 26 of 28 steps that were searched afresh in both codes had the same sort of outcome, though in one a search found only a part of the path. Their r²SCAN+rVV10 barriers and other energies differed by a mean 0.018 eV (under 2%), and by at most 0.05 eV but for two reaction energies (0.13 and 0.28 eV), whose searches probably found different products. The other 2 weren't compared. RPBE has no dispersion term, so can put a state that dispersion binds, as it does a large adsorbed molecule, far too high. The methods' agreement is therefore also counted without it. A value “on a cluster” is a hybrid's on the slab, corrected to the named method on a cluster that is cut from it, and so isn't independent of that hybrid's."], "members": [{"member": "amorphous SiO₂ with 4.1 F per nm²; site 2; (*O)₂SiF₂; bond to *O (a back bond)", "note": "Its own record lists a doubt.", "r²SCAN+rVV10": -0.32, "CCSD(T) on a cluster": -0.2, "HSE06-D3(BJ)": -0.2, "rev-vdW-DF2": -0.25, "RPBE": 0.27, "ωB97M-V on a cluster": -0.2}, {"member": "α-quartz SiO₂(0001) with 9.7 F per nm²; site 1; (*O)₂SiF₂; bond to *O (a back bond)", "note": "Its own record lists a doubt.", "r²SCAN+rVV10": -0.22, "CCSD(T) on a cluster": -0.12, "HSE06-D3(BJ)": -0.12, "rev-vdW-DF2": -0.15, "RPBE": 0.1, "ωB97M-V on a cluster": -0.13}], "agreement": {"margin": 0.03, "all methods but CCSD(T) on a cluster and RPBE and ωB97M-V on a cluster": {"on_each_member's_sign": {"agree": 2, "disagree": 0}, "on_each_pair's_order": {"agree": 1, "disagree": 0}}, "all methods": {"on_each_member's_sign": {"agree": 0, "disagree": 2}, "on_each_pair's_order": {"agree": 0, "disagree": 1}}, "HSE06-D3(BJ) against r²SCAN+rVV10": {"on_each_member's_sign": {"agree": 2, "disagree": 0}, "on_each_pair's_order": {"agree": 1, "disagree": 0}, "mean_difference": 0.11, "mean_absolute_difference_as_percent_of_the_mean_size": 40.7, "mean_absolute_difference_in_changes_between_members_as_percent_of_their_mean_size": 20.0}, "rev-vdW-DF2 against r²SCAN+rVV10": {"on_each_member's_sign": {"agree": 2, "disagree": 0}, "on_each_pair's_order": {"agree": 1, "disagree": 0}, "mean_difference": 0.07, "mean_absolute_difference_as_percent_of_the_mean_size": 25.9, "mean_absolute_difference_in_changes_between_members_as_percent_of_their_mean_size": 0.0}, "CCSD(T) on a cluster against r²SCAN+rVV10": {"on_each_member's_sign": {"agree": 2, "disagree": 0}, "on_each_pair's_order": {"agree": 1, "disagree": 0}, "mean_difference": 0.11, "mean_absolute_difference_as_percent_of_the_mean_size": 40.7, "mean_absolute_difference_in_changes_between_members_as_percent_of_their_mean_size": 20.0}, "RPBE against r²SCAN+rVV10": {"on_each_member's_sign": {"agree": 0, "disagree": 2}, "on_each_pair's_order": {"agree": 0, "disagree": 1}, "mean_difference": 0.455, "mean_absolute_difference_as_percent_of_the_mean_size": 168.5, "mean_absolute_difference_in_changes_between_members_as_percent_of_their_mean_size": 270.0}, "ωB97M-V on a cluster against r²SCAN+rVV10": {"on_each_member's_sign": {"agree": 2, "disagree": 0}, "on_each_pair's_order": {"agree": 1, "disagree": 0}, "mean_difference": 0.105, "mean_absolute_difference_as_percent_of_the_mean_size": 38.9, "mean_absolute_difference_in_changes_between_members_as_percent_of_their_mean_size": 30.0}}}, {"quantity": "the reaction energy, in eV", "methods_and_checks": ["Plane-wave PAW DFT on slabs in VASP 6.6.1, with no zero-point terms. A learned potential proposed the structures, r²SCAN+rVV10 converged them, and any other method is a single point on those. Where 17 saddles from the same search were set against experiments, mostly for small molecules on silicon and metals, r²SCAN+rVV10's energy from the gas was off by 0.38 eV on average (70% of their mean size), and too low in 16. Against seven measured activation energies of eliminations from silanes, halodisilanes and germanes in the gas, r²SCAN+rVV10 with zero-point terms was off by 0.18 eV on average (8%), and missed our mark on the changes between like reactions (0.28 eV off, or about 100% of their mean size). On those molecules ωB97M-V (7%) and CCSD(T) (5%) met our marks. The highest step of one atom's removal didn't predict the measured activation energies of eight whole etches of Si and SiO₂, and missed our mark. Three of those, all by halogens or their atoms, had a stage for which no path to a stable product was found, and the other five were off by 0.8 eV on average (about 80%). These checks, and any counts of repeated searches, are from calculations in our DFT code, another code. The quickest 26 of 28 steps that were searched afresh in both codes had the same sort of outcome, though in one a search found only a part of the path. Their r²SCAN+rVV10 barriers and other energies differed by a mean 0.018 eV (under 2%), and by at most 0.05 eV but for two reaction energies (0.13 and 0.28 eV), whose searches probably found different products. The other 2 weren't compared. RPBE has no dispersion term, so can put a state that dispersion binds, as it does a large adsorbed molecule, far too high. The methods' agreement is therefore also counted without it. A value “on a cluster” is a hybrid's on the slab, corrected to the named method on a cluster that is cut from it, and so isn't independent of that hybrid's."], "members": [{"member": "amorphous SiO₂ with 4.1 F per nm²; site 2; (*O)₂SiF₂; bond to *O (a back bond)", "note": "Its own record lists a doubt. It's to the lowest product found, which is at another bond or site than the path. The path's own is -0.29 eV in r²SCAN+rVV10.", "r²SCAN+rVV10": -0.43, "HSE06-D3(BJ)": -0.3, "rev-vdW-DF2": -0.38, "RPBE": 0.03}, {"member": "α-quartz SiO₂(0001) with 9.7 F per nm²; site 1; (*O)₂SiF₂; bond to *O (a back bond)", "note": "Its own record lists a doubt. It's to the lowest product found, which is at another bond or site than the path. The path's own is +0.24 eV in r²SCAN+rVV10.", "r²SCAN+rVV10": 0.1, "HSE06-D3(BJ)": 0.43, "rev-vdW-DF2": 0.33, "RPBE": 1.19}], "agreement": {"margin": 0.03, "all methods but RPBE": {"on_each_member's_sign": {"agree": 2, "disagree": 0}, "on_each_pair's_order": {"agree": 1, "disagree": 0}}, "all methods": {"on_each_member's_sign": {"agree": 1, "disagree": 0, "too_close_to_tell": 1}, "on_each_pair's_order": {"agree": 1, "disagree": 0}}, "HSE06-D3(BJ) against r²SCAN+rVV10": {"on_each_member's_sign": {"agree": 2, "disagree": 0}, "on_each_pair's_order": {"agree": 1, "disagree": 0}, "mean_difference": 0.23, "mean_absolute_difference_as_percent_of_the_mean_size": 86.8, "mean_absolute_difference_in_changes_between_members_as_percent_of_their_mean_size": 37.7}, "rev-vdW-DF2 against r²SCAN+rVV10": {"on_each_member's_sign": {"agree": 2, "disagree": 0}, "on_each_pair's_order": {"agree": 1, "disagree": 0}, "mean_difference": 0.14, "mean_absolute_difference_as_percent_of_the_mean_size": 52.8, "mean_absolute_difference_in_changes_between_members_as_percent_of_their_mean_size": 34.0}, "RPBE against r²SCAN+rVV10": {"on_each_member's_sign": {"agree": 1, "disagree": 0, "too_close_to_tell": 1}, "on_each_pair's_order": {"agree": 1, "disagree": 0}, "mean_difference": 0.775, "mean_absolute_difference_as_percent_of_the_mean_size": 292.5, "mean_absolute_difference_in_changes_between_members_as_percent_of_their_mean_size": 118.9}}}]}